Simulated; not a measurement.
{"formula": "Ti2O3", "space_group": "C2/m", "property": "electric field gradients and quadrupole couplings", "method": {"name": "r²SCAN+U (U = 1.4 eV on Ti)", "program": "dft", "known_error": "In our tests on 74 crystals, none a known magnet or with a U, 83 quadrupole couplings lay typically 10% from the measured ones, but small ones can be far off, and in four salts with nearly degenerate d orbitals Fe's Mössbauer splittings were mostly 1.6 to 3 times too large."}, "notes": ["The gradients are for atoms at rest. Vzz is the tensor's principal value of largest size. A coupling is the size of eQVzz/h, for the isotope's tabulated quadrupole moment Q (Stone, IAEA, INDC(NDS)-0833, 2021). A site's number counts its element's sites in the structure's order.", "The gradients are those of the magnetic state, whose order, uneven filling of the orbitals or slight distortion can give a site a gradient or an asymmetry that the structure's symmetry forbids. Where it makes a site's atoms differ, the largest is given. An NQR line leaves out the hyperfine field of that order, which would split it.", "The remaining notes are on the crystal's structure and ground state.", "r²SCAN+U can choose the wrong magnetic order, or give one to a crystal that really has none.", "A U can give moments to a compound with one d electron that really has none, as it does the metal SrVO₃, and VO₂, whose ions really pair."], "caution": "Some of these results are doubtful; see the notes after them.", "values": {"sites": {"Ti1": {"Vzz_1e21_V_per_m2": 3.04, "asymmetry": 0.51, "Vzz_axis": "towards a neighbouring O", "isotope": "49Ti", "quadrupole_coupling_size_MHz": 18.2, "highest_NQR_line_MHz": 3.79}, "Ti2": {"Vzz_1e21_V_per_m2": 2.29, "asymmetry": 0.09, "Vzz_axis": "towards a neighbouring O", "isotope": "49Ti", "quadrupole_coupling_size_MHz": 13.7, "highest_NQR_line_MHz": 2.93}, "O1": {"Vzz_1e21_V_per_m2": 1.43, "asymmetry": 0.26, "isotope": "17O", "quadrupole_coupling_size_MHz": 0.885, "highest_NQR_line_MHz": 0.262}, "O2": {"Vzz_1e21_V_per_m2": -1.9, "asymmetry": 0.26, "isotope": "17O", "quadrupole_coupling_size_MHz": 1.18, "highest_NQR_line_MHz": 0.348}, "O3": {"Vzz_1e21_V_per_m2": 1.02, "asymmetry": 0.88, "isotope": "17O", "quadrupole_coupling_size_MHz": 0.632, "highest_NQR_line_MHz": 0.171}}}, "structure": {"cell": {"a": 11.485, "b": 3.039, "c": 6.629, "beta": 106.42}, "sites": [["Ti", "4i", 0.1422, 0, 0.3242], ["Ti", "4i", 0.3542, 0, 0.1769], ["O", "4i", 0.162, 0, 0.0397], ["O", "4i", 0.2058, 0, 0.6373], ["O", "4i", 0.4759, 0, 0.7098]], "relaxed_in": "r²SCAN+U (U = 1.4 eV on Ti)", "starting_structure": "a calculated one from the Open Quantum Materials Database"}, "ground_state": {"method": "r²SCAN+U", "program": "dft", "energy_above_hull_meV_per_atom": 9, "magnetic_order": "antiferromagnetic"}, "notes_on_the_results": {"notes": ["Where the asymmetry is near 1, Vzz's sign and axis say little.", "The remaining notes are on the crystal's structure and ground state.", "The crystal lies 9 meV per atom above another structure of this formula, one from OQMD in space group Immm.", "The electrons with a U may settle in several states, and this is the lowest that a search found in this cell."]}, "run_times": {"this_property": ["r²SCAN+U single point with electric field gradients (20 atoms, 240 k-points, spin-polarised): 54 s on 16 vCPUs (AMD EPYC)."]}}